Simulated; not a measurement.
{"step": "C2H2* + O* → CHC* + OH*", "face": "Pt(111)", "about": "Part of a network of reactions for the thermal atomic layer deposition of Pt on itself. The slab was cut from the crystal at rev-vdW-DF2's lattice (a = 3.954 Å), and is 6.8 Å thick, with its lowest 50% of atoms held. In rev-vdW-DF2's tests of this slab with Cl, CO and an adatom, a finer k-mesh than the energies' moved an energy of adsorption by up to 0.02 eV (1.5%), a wider cell (where the site was the same) by 0.03 eV (1.7%), and more held layers by 0.04 eV (2.7%), where the percentages are of those energies' mean size.", "method": "Plane-wave PAW DFT in our DFT code. rev-vdW-DF2 made the structures and vibrations, from starts that learned potentials proposed, and r²SCAN+rVV10, optB88-vdW and RPBE are single points on those structures. optB88-vdW is close kin to rev-vdW-DF2, so their agreement shows little, and RPBE has no dispersion, so it binds large fragments too weakly. A star marks what is adsorbed. Each fragment is alone in its cell on a clean face, where a film that grows is crowded and rough. Energies are electronic, with no zero-point energy unless they say so. The slab is Pt76, with its lowest 38 atoms held, in a cell of 1.29 nm² by 22.5 Å, with a dipole correction. Its k-mesh is 2×2 shifted for structures and 3×3 shifted for energies, which are extrapolated from a Gaussian smearing of 0.2 eV. Each energy had a search for lower electronic states. rev-vdW-DF2's also tested for a magnet, and the other methods have spin only where it found one. Wavenumbers are with the slab held still, so by the reduced mass the stretch of a bond to one of its atoms is too low, by up to about half where that atom is much the lighter. Reactants and products are each at their lowest found, and apart, from runs that aren't among those timed here. Atoms count as bonded within 1.22 times the sum of their covalent radii plus 0.1 Å, and hollows of different stacking aren't told apart.", "search": "The learned potential PET-MAD began 18 scans and 40 guesses with the bonds half made, and refined the lowest, which it also tried at 24 other places. Another learned potential climbed from 32 copies of the lowest tops. DFT tried 2 of the lowest paths, and a lower one may exist. Moves between sites and conformers are taken to be faster than the step. One calculator jumped between all these structures, which is the likely cause of any warning on its trajectory's energy.", "known_errors": ["Against 15 barriers of small molecules on Ru, Rh, Ir and NiAl, derived from measurements (three are those of functionals that match molecular beams, one of them RPBE), the mean absolute error was 0.41 eV (46% of the mean size) in rev-vdW-DF2, 0.50 (55%) in r²SCAN+rVV10, 0.35 (39%) in optB88-vdW and 0.16 (18%) in RPBE. On average rev-vdW-DF2 put the 7 from the gas 0.56 eV (77%) too low, the 5 splittings on the surface 0.29 eV (31%) too low and the 3 recombinations 0.28 eV (22%) too high. In rev-vdW-DF2, 29 differences between them of over 0.2 eV (0.87 on average) were 58% off, and 86% had the right sign. So rev-vdW-DF2 missed our pass mark (0.2 eV and 25%, with differences under 50% off and 85% right in sign). RPBE met it. Trends between faces are barely tested. No measured case had a halogen, a precursor or a large ligand, or was on Mo or a silicide.", "A random 162 steps were searched again on PET-MAD alone, about three times as hard and from another seed. In rev-vdW-DF2 its top was over 0.1 eV lower (about 14% of a typical barrier) in 24, and that much higher in 11. Only 10 of the lower ones were converged saddles that lead to the products, and those were at most 0.5 eV lower.", "As a test of the program alone, VASP made r²SCAN+rVV10 single points on the same structures for 1099 steps of smaller fragments without spin. Its barriers differed from our DFT code's by a mean 0.004 eV (0.6% of their mean size), and by at most 0.03."], "outcome": "The top is a saddle that was converged on DFT's forces, with a negative curvature along its mode. DFT relaxations from its two sides gave the structures before and after it. Those could stop at 0.05 eV/Å, so either may be a shelf and no true minimum.", "top_above_the_reactants_eV": {"rev-vdW-DF2": 1.45, "r²SCAN+rVV10": 1.57, "optB88-vdW": 1.48, "RPBE": 1.44, "range": "0.13 eV, 9% of their mean size (0.12 eV without RPBE)"}, "reaction_energy_eV": {"rev-vdW-DF2": 0.69, "r²SCAN+rVV10": 0.65, "optB88-vdW": 0.74, "RPBE": 0.69, "range": "0.09 eV, 13% of their mean size (0.09 eV without RPBE)", "signs": "agree"}, "rates": {"about": "By transition-state theory, at kT/h over the highest in free energy of the top and the two sides, with no tunnelling, diffusion or count of equivalent paths. Where two fragments meet, a constant is per site, and is to be multiplied by both coverages. The adsorbate's atoms vibrate harmonically on a rigid slab, with imaginary modes and those under 50 cm⁻¹ raised to that, which understates the entropy of what is loosely bound.", "°C": [200, 300, 400], "forward": {"rev-vdW-DF2_zero_point_change_to_the_top_eV": -0.15, "rev-vdW-DF2_prefactor_over_the_top_at_300_°C_per_s": "1.1e+13", "log10_rate_constant_per_s": {"rev-vdW-DF2": [-0.9, 1.6, 3.4], "r²SCAN+rVV10": [-2.2, 0.5, 2.4], "optB88-vdW": [-1.2, 1.4, 3.2], "RPBE": [-0.8, 1.7, 3.4], "range": [1.4, 1.2, 1.0], "range_without_RPBE": [1.3, 1.1, 1.0]}}, "backward": {"rev-vdW-DF2_zero_point_change_to_the_top_eV": -0.11, "rev-vdW-DF2_prefactor_over_the_top_at_300_°C_per_s": "2.1e+12", "log10_rate_constant_per_s": {"rev-vdW-DF2": [5.4, 6.6, 7.4], "r²SCAN+rVV10": [3.7, 5.2, 6.2], "optB88-vdW": [5.7, 6.8, 7.6], "RPBE": [5.5, 6.7, 7.5], "range": [2.0, 1.6, 1.4], "range_without_RPBE": [2.0, 1.6, 1.4]}}}, "in_rev-vdW-DF2": {"apart": {"C2H2*": "C to 2 Pt (×2)", "O*": "O to 3 Pt", "CHC*": "C to 3 Pt; C to 2 Pt", "OH*": "O to 2 Pt"}, "along_the_path": {"before": {"eV_against_the_top_on_the_structures_mesh": -1.09, "parting_C1–H2_Å": 1.09, "forming_H2–O5_Å": 2.4, "bonded": "C to 2 Pt (×2); O to 3 Pt"}, "top": {"eV_against_the_top_on_the_structures_mesh": 0.0, "parting_C1–H2_Å": 1.37, "forming_H2–O5_Å": 1.25, "bonded": "C to 2 Pt (×2); O to 2 Pt"}, "after": {"eV_against_the_top_on_the_structures_mesh": -0.64, "parting_C1–H2_Å": 2.73, "forming_H2–O5_Å": 0.98, "bonded": "C to 3 Pt; C to 2 Pt; O to 2 Pt"}}, "at_the_top": {"bonds_to_the_slab_Å": {"C1–Pt(s)": [1.99, 2.23], "C3–Pt(s)": [2.05, 2.17], "O5–Pt(s)": [2.04, 2.06]}, "own_bonds_Å": {"C1–H2": 1.37, "C1–C3": 1.38, "C3–H4": 1.09, "H2–O5": 1.25}, "bader_charge_e": -0.67, "bader_charges_e": {"C1": -0.29, "H2": 0.45, "C3": -0.16, "H4": 0.12, "O5": -0.8}, "work_function_eV": {"clean": 5.95, "with_it": 5.74}, "d_band_centre_of_the_bonded_atoms_when_clean_eV": -2.18, "largest_move_of_a_slab_atom_Å": 0.23, "wavenumbers_cm-1": "1437i 218 289 311 328 452 487 513 562 761 983 1196 1272 1373 3066", "structure_Å": "C1 0.00 0.00 1.50; H2 0.30 -1.30 1.82; C3 -0.01 1.37 1.66; H4 0.23 1.97 2.54; O5 0.65 -2.46 1.53; Pt(s) 1.50 0.95 0.15; Pt(s) -1.04 -0.63 -0.08; Pt(s) -1.15 2.16 0.15; Pt(s) 1.92 -1.94 0.02; Pt(s) -0.47 -3.48 0.13"}}, "run_times": ["a search for a fragment's poses with the learned potential PET-MAD (80 atoms): 116 s on 16 vCPUs (AMD EPYC).", "a search for a step's saddles with the learned potential PET-MAD (81 atoms): 661 s on 16 vCPUs (AMD EPYC).", "rev-vdW-DF2 search for a saddle and its ends in our DFT code, with the learned potential PET-MAD choosing the steps (81 atoms): 773 s on 16 vCPUs (AMD EPYC).", "rev-vdW-DF2 relaxation of a slab in our DFT code (76 atoms): 85 s on 16 vCPUs (Intel Xeon).", "rev-vdW-DF2 single point on a slab in our DFT code, with a search for lower electronic states, 3 runs (76 to 81 atoms): 46 to 482 s each on 16 vCPUs (AMD EPYC, Intel Xeon).", "r²SCAN+rVV10 single point on a slab in our DFT code, with a search for lower electronic states, 2 runs (76 to 81 atoms): 208 to 533 s each on 16 vCPUs (AMD EPYC, Intel Xeon).", "optB88-vdW single point on a slab in our DFT code, with a search for lower electronic states, 2 runs (76 to 81 atoms): 71 to 110 s each on 16 vCPUs (AMD EPYC, Intel Xeon).", "RPBE single point on a slab in our DFT code, with a search for lower electronic states, 2 runs (76 to 81 atoms): 78 to 238 s each on 16 vCPUs (AMD EPYC, Intel Xeon).", "searches for saddles and their ends with a learned potential, and not DFT (81 atoms): 20 s on one shared H100.", "rev-vdW-DF2 force constants of an adsorbate by finite differences in our DFT code (81 atoms): 728 s on 16 vCPUs (AMD EPYC)."]}